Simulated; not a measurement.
{"formula": "TlPbI3", "space_group": "Cmcm", "property": "effective masses", "method": {"name": "r²SCAN+rVV10 without spin–orbit coupling or phonons, as the bare bands' conductivity masses, averaged over each edge's carriers at 300 K", "program": "The DFT code and BoltzTraP2 26.3.1", "known_error": "Without spin–orbit coupling, masses in compounds of Tl, Pb, Bi, Po or At can be far off, and in our tests on two lead chalcogenides were about four times the measured ones or more."}, "notes": ["A carrier's mass is the harmonic mean over directions.", "The distance to the next band is the least at one k-point, among the states within 0.1 eV of the edge.", "Spin–orbit coupling on its heavy atoms can change the masses markedly.", "Coordinates of k are in the reciprocal axes of the conventional cell.", "The remaining notes are on the crystal's structure and ground state.", "Without spin–orbit coupling, the gap in r²SCAN+rVV10 of a halide of Tl or Pb is typically about 10% too narrow.", "With spin–orbit coupling a gap in r²SCAN+rVV10 is usually too narrow, so it needn't be nearer the real one than the gap without."], "caution": "Some of these results are doubtful; see the notes after them.", "structure": {"cell": {"a": 4.617, "b": 14.915, "c": 11.796}, "sites": [["Tl", "4c", 0, 0.2473, 0.25], ["Pb", "4a", 0, 0, 0], ["I", "4c", 0, 0.919, 0.25], ["I", "8f", 0, 0.356, 0.5583]], "relaxed_in": "r²SCAN+rVV10", "starting_structure": "a measured one from the Crystallography Open Database"}, "values": {"electron_mass_mₑ": 0.37, "electron_masses_by_direction_mₑ": {"along a": 0.19, "along b": 0.43, "along c": 1.4}, "electron_density_of_states_mass_mₑ": 0.5, "effective_density_of_conduction_states_at_300_K_per_cm3": 8.8e+18, "conduction_bottom_at": "zone-boundary point k = (0, 1, 0)", "distance_to_the_next_conduction_band_eV": 0.21, "hole_mass_mₑ": 0.76, "hole_masses_by_direction_mₑ": {"along c": 0.62, "along a": 0.76, "along b": 1.0}, "hole_density_of_states_mass_mₑ": 1.4, "effective_density_of_valence_states_at_300_K_per_cm3": 4.3e+19, "valence_top_at": "zone-boundary point k = (0, 1, 0)", "distance_to_the_next_valence_band_eV": 0.1}, "ground_state": {"method": "r²SCAN+rVV10", "program": "dft", "energy_above_hull_meV_per_atom": 0, "magnetic_order": "none"}, "notes_on_the_results": {"notes": ["HSE06 puts the valence top near k = (0.21, 0, 0), so the holes' masses may differ from these.", "The remaining notes are on the crystal's structure and ground state.", "An estimate puts this formula's other structure higher. It rests on a stored DFT result in the DFT code's r²SCAN, shifted by a fit to the scale of the DFT code's r²SCAN+rVV10. Only the shift depends on a structure that a learned potential relaxed."]}, "run_times": {"this_property": ["r²SCAN+rVV10 single point with band energies, 6 runs (10 atoms, 24 k-points): from 12 s (bands at 34 k-points) to 27 s (bands at 320 k-points) on 16 vCPUs (AMD EPYC), summing to 2.1 min.", "r²SCAN+rVV10 single point with band energies (10 atoms, 24 k-points, bands at 1 k-point): 12 s on 4 vCPUs (AMD EPYC).", "BoltzTraP2, band interpolation and Boltzmann transport (10 atoms, 6 bands, 674 irreducible k-points): 13 s on 4 vCPUs (AMD EPYC).", "Together these used 35 vCPU-minutes."]}}